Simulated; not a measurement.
{"formula": "La3MnO6", "space_group": "Cmc2_1", "property": "band gap", "method": {"name": "HSE06, without phonons or spin–orbit coupling", "program": "dft", "known_error": "In our tests on 44 magnetic insulators of 3d metals, HSE06 missed the measured gap, mostly an edge of absorption, by 0.7 eV on average, and was usually too wide."}, "notes": ["The least direct gap is taken within one spin.", "HSE06's band edges were sought on its k-mesh, at points where the ground state's bands lie at or near their edges, and where its own levels pointed to a narrower gap. So a place that symmetry doesn't fix is usually taken from those bands, and is only rough.", "Coordinates of k are in the reciprocal axes of the conventional cell.", "The remaining notes are on the crystal's structure and ground state.", "r²SCAN+U can choose the wrong magnetic order, or give one to a crystal that really has none."], "caution": "The crystal's structure or ground state is in some doubt; see the notes after the results.", "values": {"band_gap_eV": 2.25, "gap_type": "indirect, but nearly direct", "valence_top_at": "zone-boundary point k = (0, 1, 0)", "conduction_bottom_at": "near k = (0.02, 0.57, 0)", "least_direct_gap_eV": 2.27, "least_direct_gap_at": "zone-boundary point k = (0, 1, 0)", "sizes_of_the_largest_moments_within_atomic_spheres_μB": {"Mn": 3.15}}, "structure": {"cell": {"a": 9.507, "b": 11.722, "c": 5.722}, "sites": [["La", "4a", 0, 0.1054, 0], ["La", "8b", 0.199, 0.3882, 0.0379], ["Mn", "4a", 0, 0.3223, 0.5704], ["O", "4a", 0, 0.2832, 0.2483], ["O", "4a", 0, 0.4515, 0.7546], ["O", "8b", 0.1543, 0.2472, 0.7309], ["O", "8b", 0.1572, 0.0102, 0.2717]], "relaxed_in": "r²SCAN+U (U = 1.7 eV on Mn)", "starting_structure": "a calculated one from the Open Quantum Materials Database"}, "ground_state": {"method": "r²SCAN+U", "program": "dft", "energy_above_hull_meV_per_atom": 84, "band_gap_eV": 0.97, "magnetic_order": "ferromagnetic", "kind_of_order_is_decided_in_this_method": false}, "notes_on_the_results": {"notes": ["At their nearest, the two edges' k-points lie 0.23 Å⁻¹ apart.", "Both edges belong to the majority spin.", "The remaining notes are on the crystal's structure and ground state.", "The magnetic order is undecided, since the lowest states are too close to rank with confidence.", "The gap depends on the order: in r²SCAN+U and on the same k-points, another state, with opposed spins and no net moment, has a gap that is 0.15 eV wider."]}, "run_times": {"this_property": ["HSE06 single point with band energies (20 atoms, 36 k-points, bands at 6 k-points, spin-polarised): 84 s on 16 vCPUs (AMD EPYC)."]}}